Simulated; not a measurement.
{"formula": "K3Tl2GaBr6", "space_group": "C2/m", "property": "Bader charges", "method": {"name": "r²SCAN+rVV10, with Bader's analysis of the density", "program": "our DFT code", "known_error": "In our tests on over 100 crystals, our DFT code's and VASP's mean charges of an element differed by 0.01 e in the median, and by about 0.3 e at most, in perchlorates, where our DFT code's match a calculation with all the electrons."}, "notes": ["A Bader charge is not an oxidation state: in a salt it's usually smaller, and in an alloy it also counts how the atoms share the space.", "Our own script averages the atoms' charges, and gives any maximum of the density on a bond between two like atoms of a non-metal or metalloid to those atoms.", "The values leave out spin–orbit coupling.", "The remaining notes are on the crystal's structure and ground state.", "Without spin–orbit coupling, the gap in r²SCAN+rVV10 of a halide of Tl or Pb is typically about 10% too narrow.", "With spin–orbit coupling a gap in r²SCAN+rVV10 is usually too narrow, so it needn't be nearer the real one than the gap without."], "structure": {"cell": {"a": 20.128, "b": 4.595, "c": 9.255, "beta": 103.73}, "sites": [["K", "2a", 0, 0, 0], ["K", "4i", 0.3321, 0, 0.6644], ["Tl", "4i", 0.3346, 0, 0.1674], ["Ga", "2c", 0, 0, 0.5], ["Br", "4i", 0.1633, 0, 0.5774], ["Br", "4i", 0.1646, 0, 0.0893], ["Br", "4i", 0.498, 0, 0.7406]], "relaxed_in": "r²SCAN+rVV10", "starting_structure": "a calculated one from the Alexandria database"}, "values": {"mean_charges_e": {"K": 0.83, "Tl": 0.67, "Ga": 0.68, "Br": -0.75}, "mean_basin_volumes_Å3": {"K": 21.7, "Tl": 32.9, "Ga": 26.2, "Br": 43.1}}, "ground_state": {"method": "r²SCAN+rVV10", "program": "our DFT code", "energy_above_hull_meV_per_atom": 63, "magnetic_order": "none"}, "run_times": {"this_property": ["Our DFT code, r²SCAN+rVV10 single point with Bader charges (12 atoms, 96 k-points): 14 s on 16 vCPUs (Intel Xeon)."]}}